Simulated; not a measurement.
{"material": "amorphous Ni₄₁Cu₂₄Al₂₃P₁₂", "nominal_atomic_percent": {"Al": 23.0, "Cu": 24.0, "Ni": 41.0, "P": 12.0}, "how_its_cells_were_made": "The learned potential PET-MAD-S 1.6 cooled 6 melts of about 100 atoms (starting temperature 1500 to 1900 K) at 17 to 21 K/ps, with its pressure corrected to DFT's, to 45% of their starting temperature, and then to 300 K in a few ps. VASP, in r²SCAN at one k-point, without spin, then relaxed each glass's atoms and volume at 0 K. So fast a quench leaves more disorder than a real glass has, and the composition may really crystallise or unmix.", "cell": "Number 3 of 6. One cell's values scatter about the glass's.", "atoms_in_the_cell": {"Al": 23, "Cu": 23, "Ni": 40, "P": 12}, "structure": {"method": "A learned potential's quench, relaxed in r²SCAN by VASP.", "cubic_cell_side_angstrom": 10.514, "positions_angstrom": {"Al": [[5.58, 1.86, 4.83], [3.15, 0.53, 1.8], [6.7, 7.83, 2.34], [6.6, 10.19, 3.51], [3.18, 7.58, 1.64], [9.18, 9.07, 1.47], [0.26, 6.23, 3.97], [4.03, 10.36, 4.27], [3.74, 7.36, 8.56], [5.67, 10.31, 0.25], [0.02, 5.53, 10.4], [7.66, 8.29, 9.65], [0.18, 9.24, 3.81], [8.53, 6.08, 5.25], [3.71, 4.01, 2.1], [10.07, 6.35, 7.82], [9.65, 9.43, 7.85], [8.37, 9.31, 5.39], [1.35, 2.16, 5.48], [6.46, 4.27, 9.25], [3.84, 0.5, 8.61], [0.57, 2.44, 9.78], [7.62, 2.61, 2.88]], "Cu": [[7.25, 5.53, 3.22], [3.61, 1.26, 6.3], [3.36, 2.22, 3.77], [9.18, 3.81, 8.98], [4.2, 5.55, 10.34], [5.98, 3.94, 1.26], [1.17, 9.61, 1.28], [4.1, 2.3, 0.04], [1.39, 5.05, 1.98], [7.72, 0.54, 1.34], [1.88, 7.23, 10.15], [8.49, 4.01, 0.8], [4.32, 4.88, 7.92], [3.43, 9.26, 10.33], [1.41, 0.72, 7.68], [3.64, 9.2, 6.76], [1.84, 10.25, 5.48], [7.71, 1.08, 5.5], [8.81, 6.5, 1.39], [5.27, 7.81, 0.2], [0.6, 7.35, 1.86], [6.5, 2.09, 10.32], [7.86, 5.08, 7.34]], "Ni": [[5.54, 3.84, 3.64], [7.94, 7.6, 7.21], [8.35, 6.02, 9.52], [1.86, 5.34, 8.6], [6.05, 6.62, 8.6], [2.6, 6.63, 3.68], [4.12, 3.66, 5.74], [4.95, 6.1, 2.23], [5.6, 9.19, 8.47], [7.49, 2.47, 7.66], [5.11, 2.46, 8.13], [2.42, 9.03, 3.33], [9.58, 1.36, 8.17], [5.96, 5.66, 5.71], [8.9, 7.75, 3.48], [7.66, 0.1, 9.27], [9.6, 2.21, 4.23], [5.85, 9.94, 5.86], [1.89, 2.61, 1.37], [9.44, 4.42, 3.03], [1.49, 8.02, 7.66], [9.87, 1.93, 1.6], [8.91, 0.13, 3.38], [2.1, 4.31, 4.34], [7.67, 3.65, 5.18], [5.38, 1.52, 2.25], [0.53, 3.32, 7.52], [2.69, 2.82, 8.52], [10.07, 0.37, 5.82], [4.65, 7.94, 4.14], [1.18, 0.9, 3.28], [4.78, 9.33, 2.18], [10.08, 7.99, 9.97], [1.25, 6.03, 6.15], [2.07, 0.76, 10.16], [10.03, 0.02, 10.21], [6.85, 7.75, 4.83], [10.19, 7.94, 5.86], [3.65, 6.71, 6.16], [10.2, 4.32, 5.43]], "P": [[6.07, 3.75, 6.67], [5.61, 7.75, 6.63], [1.25, 9.4, 9.38], [2.26, 4.24, 6.69], [6.27, 0.63, 7.66], [2.41, 4.14, 10.36], [4.28, 5.48, 4.27], [9.32, 2.54, 6.37], [1.97, 7.98, 5.37], [6.63, 6.02, 0.48], [8.74, 1.84, 10.19], [0.67, 3.1, 3.12]]}}, "density": {"method": "The volume that VASP's r²SCAN gave after the learned potential's quench.", "known_error": "Against 31 measured amorphous metals it was 3% high on average, and its root-mean-square error in a change was 9%.", "g_per_cm3": 6.86}, "resistivity": {"method": "Calculated by the Kubo–Greenwood formula, in r²SCAN without spin, by our plane-wave PAW DFT code, at 500 eV on a shifted 3×3×3 mesh. The formula's delta function is broadened to a half-width of 0.1 eV at 1/e of its height. The conductivity is averaged over the axes. The structure is VASP's relaxed one, with no thermal motion, so the temperature enters only by the Fermi function. Spin–orbit coupling, localisation beyond the cell, and a real sample's impurities, voids and surfaces are left out.", "known_error": "It narrowly missed our bar on 93 measured amorphous metals with under 40% of Mn, Fe and Co. It was about 10% low on average, and the root-mean-square error of the logarithm was 26% (32% among films), against 53% for one constant. By a split made afterwards, the 71 that are based on transition metals give 21% against 28%, with 83% of clearly different pairs in the right order, where our bar is 85%. All ten that measure over 300 µΩ cm came out at 0.4 to 0.7 of that. Only one of the 93 held nitrogen, and none was a boride or phosphide of an early transition metal.", "at_300_k_microohm_cm": 175.0, "at_other_broadenings_microohm_cm": {"0.05 eV": 210.0, "0.2 eV": 156.0, "0.4 eV": 151.0}, "notes_on_the_results": {"cautions": ["Among the checked alloys that were calculated at 100 to 200 µΩ cm, one constant did as well as this method (22%), so a small difference from another such alloy may not be real."]}}, "density_of_states": {"method": "Our sums over the same levels, in r²SCAN without spin, by our plane-wave PAW DFT code, each broadened by exp(−x²/s²) with s = 0.15 eV, and counting both spins.", "known_error": "It wasn't checked against measurements. A measured Sommerfeld coefficient is larger than the bare one, by the electrons' coupling to vibrations and spins.", "at_the_fermi_level_per_ev_and_atom": 0.34}, "run_times": ["r²SCAN ground state and Kubo–Greenwood sums in our DFT code (98 atoms): 197 s on 16 vCPUs (AMD EPYC)."]}